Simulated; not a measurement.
{"formula": "Rb2K2F5", "space_group": "Cmce", "property": "magnetic ordering temperature, exchange couplings and magnons", "method": {"name": "r²SCAN linear response, with a classical Monte Carlo", "program": "The DFT code and UppASD 6.0.2"}, "notes": ["These values belong to the calculated collinear order, which may well not be the real one, and another order would have others.", "The spins are turned slightly, with all the electrons free to relax, and the energy is mapped on E = −Σ J e·e over pairs of unit vectors, so a positive J favours parallel spins.", "The Curie–Weiss temperature is much rougher than an ordering temperature, and can have the wrong sign where couplings compete.", "A coupling's neighbours are the number of such pairs that an atom of its first site has, on average.", "An element's sites are numbered as they come in the structure.", "The remaining notes are on the crystal's structure and ground state.", "r²SCAN can give a metal moments that are too large, or that the real one lacks, and can choose the wrong order."], "caution": "Some of these results are doubtful; see the notes after them.", "structure": {"cell": {"a": 13.905, "b": 7.055, "c": 7.077}, "sites": [["Rb", "8d", 0.1939, 0, 0], ["K", "8f", 0, 0.1633, 0.3367], ["F", "4a", 0, 0, 0], ["F", "16g", 0.1293, 0.1346, 0.6346]], "relaxed_in": "r²SCAN", "starting_structure": "a calculated one from the Alexandria database"}, "values": {"curie_temperature_K": 16, "mean_field_temperature_K": 194, "curie_weiss_temperature_K": 194, "model_keeps_the_order": true, "magnon_bandwidth_meV": 790, "spin_wave_stiffness_meV_Å2": 126, "exchange_stiffness_pJ_per_m": 0.29, "mean_spins_with_what_they_induce_μB": {"F2": 0.25}, "chief_couplings": [{"pair": "F2–F2", "distance_Å": 2.69, "neighbours": 1, "J_meV": 47.5}, {"pair": "F2–F2", "distance_Å": 3.6, "neighbours": 1, "J_meV": 0.07}, {"pair": "F2–F2", "distance_Å": 3.73, "neighbours": 1, "J_meV": 0.39}, {"pair": "F2–F2", "distance_Å": 3.89, "neighbours": 4, "J_meV": 0.11}, {"pair": "F2–F2", "distance_Å": 4.19, "neighbours": 1, "J_meV": 0.0}]}, "ground_state": {"method": "r²SCAN", "program": "dft", "energy_above_hull_meV_per_atom": 55, "magnetic_order": "ferromagnetic", "kind_of_order_is_decided_in_this_method": false}, "notes_on_the_results": {"notes": ["No d or f shell in it has a moment of over 0.25 μB, so the model takes the atoms with the largest moments for its spins. Such moments needn't act as rigid spins, so its temperatures may be far off.", "An oxide or a halide without a gap is often a false metal, whose couplings can be far from the real crystal's.", "In this calculation it is a metal.", "All of one atom's couplings add up to: F2 +50.0 meV. The model fades them out between 12 and 24 Å, and each sum is of the faded ones, though the chief couplings are given whole.", "In the model this order is stable against every small turn, so no spiral, canting or other order lies lower.", "Moments this small change their size as they turn, which the model leaves out, so the temperatures may be wrong by a factor of two or more.", "The magnons are from linear spin-wave theory without anisotropy. Their stiffness is the geometric mean of three principal values that run from 91 to 160 meV Å². The higher magnons would be broadened by the electrons' spin flips. The model holds these small moments at a fixed size, so its magnons may be far off.", "The response is on a k-mesh of 300 points, with a smearing of 0.1 eV.", "A metal's distant couplings converge slowly. In our test on 142 metals of up to 16 atoms, by the force theorem, a k-mesh 1.5 times as fine, with the couplings faded out by 36 Å, changed the mean-field temperature by a median 1%. It changed those stiffnesses and magnon speeds that we would give as values by a median 3%, and one in ten by over 14%, and it reversed the order's stability against small turns in 9 of the metals.", "The remaining notes are on the crystal's structure and ground state.", "The magnetic order is undecided, since the lowest states are too close to rank with confidence.", "The crystal's carriers and moments are those of holes in its anions' p bands. A functional without exact exchange spreads such holes too far, and so can a hybrid on the same symmetric structure. A real crystal would probably trap them, on single anions or in bonds between two, and not be a magnetic metal."]}, "run_times": {"this_property": ["r²SCAN single point (18 atoms, 48 k-points, spin-polarised, light settings): 30 s on 4 vCPUs (Intel Xeon).", "r²SCAN single point with exchange couplings (18 atoms, 300 k-points, spin-polarised): 3.9 min on 16 vCPUs (Intel Xeon).", "UppASD, classical Heisenberg Monte Carlo temperature scan with the model's ground state and spin waves (8 spins and 5,360 couplings per cell, supercells of some thousands of spins): 5.6 min on 2 vCPUs (AMD EPYC).", "Together these used 75 vCPU-minutes."]}}